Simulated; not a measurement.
{"formula": "YCu2S3", "space_group": "C2/m", "property": "electric field gradients and quadrupole couplings", "method": {"name": "r²SCAN", "program": "dft", "known_error": "In our tests on 74 crystals, 83 quadrupole couplings of various elements lay typically 10% from the measured ones, and within 25% four times in five, though small ones can be far off."}, "notes": ["The gradients are for atoms at rest. Vzz is the tensor's principal value of largest size. A coupling is the size of eQVzz/h, for the isotope's tabulated quadrupole moment Q (Stone, IAEA, INDC(NDS)-0833, 2021). A site's number counts its element's sites in the structure's order."], "caution": "Some of these results are doubtful; see the notes after them.", "values": {"sites": {"Y": {"Vzz_1e21_V_per_m2": -5.45, "asymmetry": 0.36}, "Cu1": {"Vzz_1e21_V_per_m2": -3.28, "asymmetry": 0.5, "Vzz_axis": "towards a neighbouring S", "isotope": "63Cu", "quadrupole_coupling_size_MHz": 17.5, "highest_NQR_line_MHz": 9.09}, "Cu2": {"Vzz_1e21_V_per_m2": 5.73, "asymmetry": 0.05, "Vzz_axis": "towards a neighbouring S", "isotope": "63Cu", "quadrupole_coupling_size_MHz": 30.5, "highest_NQR_line_MHz": 15.2}, "S1": {"Vzz_1e21_V_per_m2": -3.0, "asymmetry": 0.96, "isotope": "33S", "quadrupole_coupling_size_MHz": 5.03, "highest_NQR_line_MHz": 2.87}, "S2": {"Vzz_1e21_V_per_m2": -6.11, "asymmetry": 0.23, "isotope": "33S", "quadrupole_coupling_size_MHz": 10.3, "highest_NQR_line_MHz": 5.17}, "S3": {"Vzz_1e21_V_per_m2": 7.34, "asymmetry": 0.87, "isotope": "33S", "quadrupole_coupling_size_MHz": 12.3, "highest_NQR_line_MHz": 6.89}}}, "structure": {"cell": {"a": 21.013, "b": 3.973, "c": 5.657, "beta": 104.77}, "sites": [["Y", "4i", 0.1432, 0, 0.3891], ["Cu", "4i", 0.213, 0, 0.9049], ["Cu", "4i", 0.4467, 0, 0.2814], ["S", "4i", 0.1033, 0, 0.8636], ["S", "4i", 0.2702, 0, 0.3051], ["S", "4i", 0.4434, 0, 0.6883]], "relaxed_in": "r²SCAN", "starting_structure": "a calculated one from the Alexandria database"}, "ground_state": {"method": "r²SCAN", "program": "dft", "energy_above_hull_meV_per_atom": 100, "magnetic_order": "none"}, "notes_on_the_results": {"notes": ["By Löwdin's projections, Cu1's d orbitals hold 9.72 electrons, and dxy + dx²−y² − (dxz + dyz)/2 − dz² is −0.01, with z along the axis of Vzz; Cu2's d orbitals hold 9.63 electrons, and dxy + dx²−y² − (dxz + dyz)/2 − dz² is +0.09, with z along the axis of Vzz. These counts move charge from anions to cations, so they compare only between sites with like neighbours, and to about 0.03 electron. A positive imbalance makes Vzz more positive, but uneven p orbitals, which aren't counted, often outweigh it.", "At Y, S1, S2 and S3, a coarser mesh of k-points may change the gradient by up to a quarter, or by 0.04 × 10²¹ V/m² where it is small.", "Where the asymmetry is near 1, Vzz's sign and axis say little."]}, "run_times": {"this_property": ["r²SCAN single point with electric field gradients, 2 runs (12 atoms): 19 s (405 k-points) and 28 s (972 k-points) on 16 vCPUs (Intel Xeon).", "r²SCAN single point (12 atoms, 405 k-points): 26 s on 16 vCPUs (Intel Xeon).", "Together these used 19 vCPU-minutes."]}}